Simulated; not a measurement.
{"material": "amorphous Nb₀.₈Hf₀.₂O₂.₄ on GaN", "family": "amorphous insulators on GaN and silicon carbide", "design": {"channel": "GaN", "host": "Nb", "guest": "Hf", "share": 0.2, "nitrogen": 0}, "what": "one cell of amorphous Nb₀.₈Hf₀.₂O₂.₄", "formula": "Hf6Nb24O72", "method": "Quenched from the melt with the learned potential PET-MAD, which also gave the vibrations, and relaxed with its cell in r²SCAN (our DFT code). The gap with vibrations is from one snapshot, so its difference from the gap at rest is noisy. A gap is at Γ. It passes over one filled level for every 20 anions, and up to as many empty ones that are spread over fewer than ten atoms. Our DFT code is version 0.2.0, and VASP is version 6.6.1, in our patched build r10. PET-MAD gives forces in two ways, as the gradient of its energy and by a quicker direct prediction, which needn't agree with it. This cell was quenched with the gradient, and the glasses in the method's own check against measurements with the direct forces. The optical permittivity is from r²SCAN in VASP.", "check_against_measurements": {"summary": "Barriers for holes were compared with 18 photoemission values from three groups, mostly of simple oxides on GaN. A change of insulator within one group's values was 0.63 eV off, against 1.03 eV for predicting no change, but among the metal oxides alone it was hardly better than predicting no change. Barriers for electrons failed the same check (1.6 eV off, no better than no change), and oxynitrides, the interface's own dipole and the other properties are unchecked.", "properties": {"barrier for holes": {"bar": "missed, with an error in a change of 0.63 eV, where 0.5 was allowed and predicting no change gives 1.03", "least_change_taken_as_resolved": "0.65 eV"}}, "failed": {"barrier for electrons": "an error in a change of 1.63 eV, against a bar of 0.50 and 1.60 for predicting no change"}}, "known_limit": "Against 12 measured cases on GaN and SiC, ten of this method's conduction edges were within about 0.8 eV, as often high as low. MgO's was about 3 eV too low, and that of an oxide of Al and Ti 1.5 eV too high. So a change in the barrier for electrons between insulators was no better than predicting none.", "caveats": ["By our own rule, a cell is partly crystallised if its cations' strongest Bragg peak is over half a perfect crystal's. Glassy ones have 0.15 to 0.4 of it, and some lie between.", "The hybrid's gaps of these glasses can miss those of real films by about 2 eV either way. Silica's is 9.9 eV against a measured 8.9 (Afanas'ev and Stesmans, 2000), and MgO's barriers on GaN are 2.3 eV for holes and 0.1 for electrons, against a measured 1.2 and 2.8 (Supardan and colleagues, 2019)."], "quench_ps": 13.8, "partly_crystallised": false, "density_g_cm3": 4.579, "optical_permittivity_zz": 4.015, "gap_ev": {"r2scan": 3.498, "hse06": 4.534, "dielectric_dependent_pbe0": 5.29, "dielectric_dependent_pbe0_with_vibrations": 5.292}, "cations": {"Hf": {"anions_around": 6.333, "median_bond_angstrom": 2.108}, "Nb": {"anions_around": 5.5, "median_bond_angstrom": 1.954}}, "largest_force_left_ev_angstrom": 0.032, "structure_from_learned_potential": {"lattice_angstrom": [[11.791, 0.0, 0.0], [0.0, 11.791, 0.0], [0.0, 0.0, 11.791]], "sites_fractional": [["O", 0.8411, 0.2892, 0.3118], ["Nb", 0.1338, 0.6634, 0.314], ["Nb", 0.4683, 0.9703, 0.5445], ["O", 0.6975, 0.162, 0.431], ["Nb", 0.7245, 0.6084, 0.8152], ["O", 0.3334, 0.4344, 0.5325], ["O", 0.5398, 0.8512, 0.008], ["Hf", 0.6823, 0.1364, 0.6065], ["O", 0.057, 0.9854, 0.1318], ["O", 0.788, 0.4435, 0.4567], ["Nb", 0.9556, 0.1094, 0.6068], ["O", 0.5372, 0.4378, 0.1324], ["O", 0.5812, 0.6911, 0.8528], ["O", 0.7217, 0.8787, 0.8177], ["O", 0.0756, 0.7952, 0.4354], ["Nb", 0.3414, 0.8905, 0.3253], ["O", 0.9851, 0.4705, 0.915], ["O", 0.168, 0.9415, 0.9178], ["Nb", 0.2432, 0.5562, 0.5826], ["O", 0.4976, 0.1063, 0.1163], ["O", 0.5368, 0.8338, 0.6668], ["Nb", 0.8933, 0.7567, 0.194], ["O", 0.6067, 0.25, 0.2431], ["O", 0.6834, 0.3089, 0.0378], ["O", 0.676, 0.7732, 0.4798], ["O", 0.3509, 0.5095, 0.2837], ["O", 0.6155, 0.9008, 0.2548], ["O", 0.5251, 0.388, 0.4017], ["O", 0.3576, 0.6634, 0.5972], ["O", 0.4403, 0.3089, 0.7033], ["Nb", 0.4848, 0.3884, 0.5795], ["O", 0.8184, 0.0203, 0.6414], ["Nb", 0.2612, 0.9461, 0.7723], ["O", 0.5242, 0.6706, 0.2234], ["O", 0.3623, 0.288, 0.1405], ["O", 0.2727, 0.7418, 0.3168], ["O", 0.3366, 0.9327, 0.625], ["Nb", 0.8713, 0.4837, 0.3135], ["O", 0.6874, 0.0216, 0.0376], ["Nb", 0.7142, 0.4489, 0.0958], ["O", 0.1538, 0.1765, 0.0107], ["O", 0.92, 0.0258, 0.9301], ["O", 0.1701, 0.4202, 0.0448], ["O", 0.4944, 0.1138, 0.6115], ["O", 0.0074, 0.4181, 0.3539], ["Nb", 0.0726, 0.0365, 0.9936], ["Hf", 0.8021, 0.3978, 0.6214], ["O", 0.8384, 0.2331, 0.6219], ["O", 0.3554, 0.825, 0.8324], ["Nb", 0.5215, 0.2677, 0.0913], ["Nb", 0.7866, 0.9408, 0.9514], ["O", 0.9493, 0.6581, 0.0801], ["Nb", 0.4957, 0.5159, 0.2818], ["O", 0.1225, 0.9092, 0.6949], ["O", 0.3993, 0.0216, 0.4107], ["Nb", 0.9933, 0.2496, 0.3451], ["O", 0.7145, 0.5554, 0.9826], ["O", 0.6372, 0.9753, 0.5463], ["Nb", 0.6175, 0.7516, 0.3283], ["O", 0.0928, 0.6803, 0.6484], ["O", 0.9451, 0.467, 0.6589], ["O", 0.7227, 0.4632, 0.7574], ["O", 0.1319, 0.5785, 0.1865], ["O", 0.3978, 0.9117, 0.1833], ["Nb", 0.042, 0.818, 0.5903], ["Nb", 0.5136, 0.8379, 0.8425], ["O", 0.4833, 0.2501, 0.9414], ["O", 0.8744, 0.6512, 0.813], ["Hf", 0.728, 0.8551, 0.6325], ["O", 0.7492, 0.7037, 0.25], ["Nb", 0.208, 0.2891, 0.1122], ["Hf", 0.5327, 0.6825, 0.5711], ["O", 0.9397, 0.63, 0.3142], ["Hf", 0.4827, 0.1637, 0.7922], ["Nb", 0.6728, 0.3023, 0.3733], ["Nb", 0.0613, 0.5543, 0.0238], ["O", 0.6458, 0.1724, 0.7648], ["O", 0.1971, 0.9579, 0.3229], ["O", 0.8268, 0.8345, 0.0568], ["O", 0.5141, 0.9961, 0.8338], ["Nb", 0.0324, 0.9412, 0.3331], ["O", 0.6912, 0.6807, 0.6682], ["O", 0.1545, 0.5762, 0.4486], ["Nb", 0.5493, 0.9582, 0.1221], ["O", 0.6988, 0.4666, 0.2661], ["O", 0.987, 0.0939, 0.3074], ["O", 0.0366, 0.1195, 0.7275], ["O", 0.6383, 0.3139, 0.5657], ["Hf", 0.0276, 0.5596, 0.7696], ["O", 0.8906, 0.8062, 0.6136], ["O", 0.5319, 0.5228, 0.6359], ["O", 0.8723, 0.4556, 0.1496], ["O", 0.4659, 0.8221, 0.4328], ["O", 0.022, 0.2212, 0.4948], ["O", 0.3102, 0.0892, 0.7926], ["O", 0.1225, 0.638, 0.9136], ["O", 0.0563, 0.7923, 0.2306], ["O", 0.1254, 0.265, 0.2425], ["O", 0.0109, 0.9844, 0.5009], ["O", 0.5531, 0.611, 0.417], ["O", 0.885, 0.8903, 0.2906], ["O", 0.1816, 0.4967, 0.7136]]}, "structure_after_r2scan": {"lattice_angstrom": [[11.555, -0.129, -0.189], [-0.129, 12.213, 0.041], [-0.189, 0.041, 11.445]], "sites_fractional": [["O", 0.8483, 0.2892, 0.3025], ["Nb", 0.127, 0.6766, 0.32], ["Nb", 0.4668, 0.9657, 0.5324], ["O", 0.7183, 0.1656, 0.4323], ["Nb", 0.7275, 0.6004, 0.8152], ["O", 0.3345, 0.4403, 0.536], ["O", 0.5662, 0.867, 0.9951], ["Hf", 0.685, 0.1285, 0.6068], ["O", 0.0443, 0.0019, 0.0962], ["O", 0.8005, 0.4257, 0.4635], ["Nb", 0.9624, 0.1042, 0.6235], ["O", 0.5421, 0.4355, 0.1295], ["O", 0.5744, 0.6832, 0.8473], ["O", 0.7031, 0.884, 0.809], ["O", 0.0833, 0.8033, 0.4461], ["Nb", 0.3327, 0.8974, 0.3005], ["O", 0.9727, 0.4644, 0.9188], ["O", 0.1943, 0.9693, 0.9187], ["Nb", 0.2462, 0.5559, 0.5917], ["O", 0.4945, 0.1116, 0.1311], ["O", 0.5348, 0.8297, 0.6585], ["Nb", 0.881, 0.7658, 0.1887], ["O", 0.6116, 0.2564, 0.2444], ["O", 0.6858, 0.3131, 0.0346], ["O", 0.6713, 0.7707, 0.4784], ["O", 0.3491, 0.4968, 0.2757], ["O", 0.6106, 0.9038, 0.2496], ["O", 0.533, 0.3917, 0.4014], ["O", 0.3638, 0.6587, 0.6087], ["O", 0.451, 0.3032, 0.6971], ["Nb", 0.4892, 0.3899, 0.5745], ["O", 0.8237, 0.0169, 0.6411], ["Nb", 0.2884, 0.9595, 0.7798], ["O", 0.515, 0.6655, 0.2146], ["O", 0.362, 0.293, 0.128], ["O", 0.2699, 0.7495, 0.3064], ["O", 0.3361, 0.9315, 0.6144], ["Nb", 0.8878, 0.4816, 0.3213], ["O", 0.6841, 0.0441, 0.0396], ["Nb", 0.7201, 0.447, 0.0967], ["O", 0.1382, 0.1951, 0.9983], ["O", 0.9017, 0.0211, 0.9095], ["O", 0.1544, 0.4243, 0.0623], ["O", 0.4961, 0.109, 0.5963], ["O", 0.02, 0.4101, 0.3653], ["Nb", 0.0693, 0.0534, 0.9585], ["Hf", 0.8129, 0.3823, 0.6341], ["O", 0.8469, 0.223, 0.6466], ["O", 0.3552, 0.8073, 0.8338], ["Nb", 0.5222, 0.2648, 0.0901], ["Nb", 0.7668, 0.9523, 0.9478], ["O", 0.9279, 0.6613, 0.0845], ["Nb", 0.4956, 0.5135, 0.2754], ["O", 0.1389, 0.9009, 0.7092], ["O", 0.3999, 0.0185, 0.3901], ["Nb", 0.9974, 0.244, 0.3487], ["O", 0.7128, 0.556, 0.9854], ["O", 0.6389, 0.9732, 0.5405], ["Nb", 0.6008, 0.7542, 0.3239], ["O", 0.0948, 0.6761, 0.6599], ["O", 0.9563, 0.4603, 0.6607], ["O", 0.7309, 0.4589, 0.7607], ["O", 0.1201, 0.5846, 0.1975], ["O", 0.3901, 0.9142, 0.1532], ["Nb", 0.0524, 0.8145, 0.6072], ["Nb", 0.5119, 0.8215, 0.8366], ["O", 0.4852, 0.2344, 0.9365], ["O", 0.8775, 0.6451, 0.8165], ["Hf", 0.7306, 0.8558, 0.63], ["O", 0.7392, 0.7145, 0.2503], ["Nb", 0.2017, 0.2931, 0.1104], ["Hf", 0.5384, 0.6751, 0.5757], ["O", 0.9356, 0.6287, 0.3272], ["Hf", 0.4766, 0.1561, 0.7812], ["Nb", 0.6853, 0.303, 0.3799], ["Nb", 0.0385, 0.5486, 0.0393], ["O", 0.6457, 0.1401, 0.7718], ["O", 0.1882, 0.9591, 0.3037], ["O", 0.8203, 0.852, 0.059], ["O", 0.4629, 0.9873, 0.8217], ["Nb", 0.0238, 0.9436, 0.3476], ["O", 0.6968, 0.6827, 0.671], ["O", 0.1557, 0.5879, 0.4551], ["Nb", 0.549, 0.9698, 0.1173], ["O", 0.7126, 0.4684, 0.2688], ["O", 0.9892, 0.0921, 0.3115], ["O", 0.0428, 0.1043, 0.7566], ["O", 0.6445, 0.3058, 0.5678], ["Hf", 0.0341, 0.5557, 0.7785], ["O", 0.897, 0.8121, 0.6298], ["O", 0.5434, 0.5175, 0.6369], ["O", 0.8879, 0.4595, 0.1493], ["O", 0.4618, 0.8271, 0.4135], ["O", 0.0213, 0.2135, 0.5052], ["O", 0.3001, 0.1075, 0.7615], ["O", 0.1105, 0.6311, 0.9327], ["O", 0.0442, 0.8001, 0.2326], ["O", 0.1312, 0.2588, 0.2491], ["O", 0.0179, 0.9864, 0.5158], ["O", 0.5459, 0.6122, 0.4151], ["O", 0.8768, 0.8923, 0.3061], ["O", 0.191, 0.4987, 0.7292]]}, "run_times": ["r²SCAN and HSE06 on the channel's crystal in our DFT code (4 atoms): 11 s on 16 vCPUs (Intel Xeon).", "melt and quench of the insulator on the channel with PET-MAD, 10 runs (279 atoms): 1,127 to 3,699 s each on 16 vCPUs (AMD EPYC).", "r²SCAN relaxation of the stack in our DFT code, 10 runs (369 atoms): 445 to 781 s each on 16 vCPUs (AMD EPYC, Intel Xeon).", "melt, quench and vibrations of the glass with PET-MAD, on its energy's gradient, 6 runs (102 atoms): 3,603 to 4,443 s each on 4 vCPUs (AMD EPYC).", "r²SCAN relaxation of the glass in our DFT code, 6 runs (102 atoms): 138 to 469 s each on 16 vCPUs (AMD EPYC, Intel Xeon).", "levels of the glass in our DFT code, once with HSE06 and twice with dielectric-dependent PBE0, 6 runs (102 atoms): 282 to 791 s each on 16 vCPUs (AMD EPYC, Intel Xeon)."]}